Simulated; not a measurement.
{"material": "amorphous SiO₂/largely crystalline HfO₂ with an oxide layer of 50% Tb and 50% Tm", "family": "dipole layers between amorphous silica and largely crystalline hafnia", "design": {"dopant": "Tb", "codopant": "Tm", "share": 50}, "added_cations_1e14_per_cm2": {"Tb": 3.63, "Tm": 3.63}, "method": "Learned potentials made this structure. NEP89 quenched the two films, and PET-MAD relaxed them, and then, with every mass set to 25 u, melted the middle of the stack at 5000 K, held it at 3200 K for 4.5 ps, cooled it to 1400 K in 9 ps and then to 100 K, and relaxed it. r²SCAN in our DFT code at 500 eV (PAW, Γ point, dipole correction) then relaxed it for up to 12 steps, towards 0.12 eV/Å. Atoms tagged 0 stayed where the potentials put them, and those tagged 2 moved as one body. The undoped stacks' and crystalline oxides' values were calculated beforehand in our DFT code, with the same PAW files. A threshold shift is the vacuum step of a blank, which is the same stack with a layer of HfO₂, less this stack's. The learned potential is poor for open 4f shells, so it melted Y in place of Tb, and only the DFT relaxation tells the two apart. There Tb is trivalent, with its 4f electrons held in the core, so their levels are left out of the gap. The learned potential is poor for open 4f shells, so it melted Lu in place of Tm, and only the DFT relaxation tells the two apart. There Tm is trivalent, with its 4f electrons held in the core, so their levels are left out of the gap.", "check_against_measurements": "This method missed its check: for six elements, differences between mean shifts were 0.32 V off, where 0.25 was allowed and predicting no change gives 0.44. That supports a large change's direction, and not its size. The other quantities are unchecked. No measured shift was compared for Tb. No measured shift was compared for Tm.", "limits": "There is no silicon channel, gate metal or fixed charge, and the layer was put at the interface by hand. The potentials have no explicit long-range electrostatics. PET-MAD's energies favour large dipoles more than r²SCAN's do, so it probably exaggerates differences between layers. The slab's free faces can set its gap. The melt's height is fixed by an assumed volume for each oxide, which the added thickness mostly repeats.", "note": "This is one small glass. Its step scatters from glass to glass by 0.6 to 1.2 V, depending on the layer, so only the mean of many is a prediction. A state's shares are as our DFT code divides it among the atoms, and another division would give other shares.", "caution": "Some of these results are doubtful; see the notes after them.", "zero_of_the_shifts": "The blank only adds HfO₂ to HfO₂, which should shift nothing, yet its vacuum step lies 0.26 ± 0.05 V from that of the stack with no layer, for an unknown cause. So the zero of these shifts is unsure by about that much, and those from the blank were mostly more negative than the measured ones.", "threshold_shift_of_all_cells_V": {"mean": -0.295, "standard_error": 0.077, "cells": 128, "mean_from_the_stack_with_no_layer": -0.03}, "r2SCAN": {"vacuum_step_hafnia_less_silica_eV": -0.97, "slab_gap_eV": 3.875, "highest_filled_state_shares": {"O": 0.93, "Si": 0.03, "Hf": 0.0, "Tb": 0.01, "Tm": 0.03}, "lowest_empty_state_shares": {"O": 0.49, "Si": 0.01, "Hf": 0.46, "Tb": 0.03, "Tm": 0.02}, "threshold_shift_V": 0.002, "largest_force_left_eV_per_angstrom": 0.094, "dopants": {"Tb": {"effective_coordination_number": 5.17, "oxygen_bond_angstrom": 2.27, "share_of_its_oxygens_on_Si": 0.52, "share_of_its_oxygens_on_Hf": 0.52}, "Tm": {"effective_coordination_number": 5.14, "oxygen_bond_angstrom": 2.207, "share_of_its_oxygens_on_Si": 0.58, "share_of_its_oxygens_on_Hf": 0.37}}, "Si_O_Si_bridges": 39, "oxygens_on_one_Si": 17, "O_O_bonds": 0}, "structure_from_the_learned_potentials": {"cell_angstrom": [10.5, 10.5, 30.0], "elements": "O O O Si O O Si O O Si Si Si O O Si Si O Si O Si O Si Si Si O O Si O Si O O O Si Si O O Si O O Si O O Si O O O O O O O O O O Si O Si Si O O Si O O O O O O O O Si O O O O Hf Hf O O O O O O O O Hf Hf O O Hf O O O Hf O O O O Hf Hf O O O O Hf O Hf O O O Hf O Hf Hf O O O O O Hf Hf Hf O O O Hf Hf O O Hf O Hf O O O Hf O Hf O O O O Hf O Hf O O O Tb Tm O O Tm Tb O Tm O O Tb Tm O O Tb O O O", "tags": "01101111001111000100001000001101110101111011110100001100111001111000101021211221222121121211111111222211122221221211122112212211122222112112221111111111111111111111", "positions_angstrom": [[9.99, 1.163, 5.693], [6.742, 0.922, 11.371], [8.333, 7.322, 14.61], [6.334, 0.602, 7.482], [10.353, 8.262, 9.654], [8.464, 2.433, 12.668], [5.676, 6.498, 11.417], [0.618, 0.195, 10.163], [8.33, 4.993, 8.185], [7.31, 4.896, 9.449], [10.424, 1.727, 9.587], [3.625, 7.719, 9.555], [8.215, 4.964, 13.396], [8.599, 9.721, 10.769], [10.016, 8.405, 8.073], [2.273, 7.023, 7.303], [2.165, 5.665, 6.404], [8.785, 3.971, 12.168], [5.89, 4.426, 8.769], [10.462, 2.546, 6.482], [2.137, 4.033, 8.474], [7.879, 7.685, 6.259], [3.726, 4.41, 12.161], [8.198, 4.75, 6.568], [9.816, 9.944, 7.572], [5.176, 10.099, 6.93], [4.969, 8.501, 7.152], [7.59, 0.715, 6.464], [7.316, 1.323, 12.868], [6.785, 6.258, 10.216], [8.616, 7.689, 7.697], [6.077, 1.834, 13.755], [8.51, 3.79, 17.134], [10.163, 9.339, 10.836], [2.608, 6.528, 8.828], [8.87, 1.59, 9.914], [9.007, 10.452, 6.247], [3.487, 3.313, 13.384], [2.602, 5.493, 12.425], [7.739, 0.449, 10.2], [10.216, 0.364, 15.778], [3.49, 7.952, 6.708], [9.01, 5.826, 14.497], [8.757, 5.126, 16.054], [0.075, 9.065, 12.329], [3.444, 3.542, 10.762], [8.546, 9.016, 5.496], [7.779, 2.619, 16.376], [6.987, 0.029, 8.847], [0.841, 7.789, 7.352], [8.214, 6.169, 5.725], [1.482, 3.083, 6.121], [2.976, 0.351, 11.724], [0.926, 1.461, 15.414], [6.249, 7.796, 6.414], [5.566, 3.624, 7.37], [2.368, 3.005, 9.721], [2.23, 5.165, 15.762], [0.882, 2.736, 10.381], [2.477, 4.132, 6.889], [10.492, 2.224, 8.064], [7.834, 10.457, 13.665], [4.246, 7.109, 10.869], [2.743, 9.13, 9.695], [8.012, 4.106, 10.702], [5.664, 2.043, 7.682], [4.088, 3.887, 6.742], [4.992, 8.235, 8.741], [2.453, 0.127, 10.262], [6.736, 4.058, 6.321], [10.309, 4.349, 12.152], [9.41, 3.754, 6.138], [3.55, 0.42, 22.491], [8.84, 0.715, 20.365], [2.137, 5.676, 22.976], [1.903, 5.566, 20.94], [2.633, 9.162, 20.82], [8.758, 2.178, 24.455], [8.76, 9.174, 24.456], [2.998, 8.096, 15.888], [1.022, 0.427, 22.69], [6.273, 3.928, 22.691], [0.7, 9.178, 24.502], [4.454, 7.258, 17.191], [10.054, 0.426, 24.082], [2.444, 2.14, 20.773], [2.63, 0.625, 18.606], [2.138, 9.176, 22.976], [4.829, 9.212, 17.785], [8.759, 5.678, 24.458], [7.778, 0.25, 18.565], [8.875, 3.945, 20.168], [7.393, 5.57, 20.774], [5.372, 10.391, 20.171], [9.89, 5.575, 20.008], [6.183, 7.546, 12.501], [2.287, 7.294, 20.081], [5.88, 5.276, 19.331], [8.801, 7.421, 22.498], [3.508, 9.174, 24.449], [8.802, 0.422, 22.499], [0.699, 2.178, 24.503], [9.38, 9.793, 17.412], [7.833, 9.2, 20.787], [1.47, 6.932, 16.222], [6.274, 0.429, 22.69], [3.548, 3.924, 22.492], [1.02, 3.926, 22.688], [4.801, 7.426, 24.077], [0.415, 8.051, 20.074], [7.39, 9.178, 22.983], [2.136, 2.178, 22.975], [10.321, 0.336, 18.868], [5.947, 2.177, 24.504], [4.147, 6.069, 19.992], [4.574, 1.783, 16.388], [7.649, 2.22, 20.778], [4.801, 0.426, 24.076], [10.054, 3.926, 24.082], [1.079, 2.062, 18.85], [5.04, 3.546, 19.776], [1.023, 7.426, 22.689], [6.274, 7.428, 22.692], [3.266, 4.106, 20.384], [4.801, 3.926, 24.076], [5.948, 5.676, 24.504], [7.644, 4.602, 18.31], [6.508, 9.284, 19.079], [6.208, 7.248, 18.541], [7.388, 2.178, 22.982], [3.506, 2.175, 24.446], [3.508, 5.678, 24.447], [0.701, 5.676, 24.502], [10.053, 7.426, 24.081], [2.194, 0.55, 14.879], [9.172, 7.362, 20.366], [3.55, 7.422, 22.491], [4.83, 5.25, 17.462], [10.359, 8.245, 16.384], [8.798, 3.925, 22.499], [7.389, 5.677, 22.984], [5.948, 9.179, 24.503], [3.516, 0.352, 20.367], [10.19, 2.336, 20.429], [1.492, 2.082, 16.818], [9.723, 3.321, 18.14], [3.872, 1.166, 13.498], [3.466, 10.437, 16.574], [2.289, 3.72, 18.682], [7.748, 9.459, 16.193], [6.334, 8.582, 14.237], [3.433, 3.658, 16.796], [5.83, 7.243, 15.792], [1.28, 4.454, 13.649], [0.107, 6.138, 14.516], [2.348, 7.011, 18.09], [9.629, 9.225, 14.28], [6.496, 1.074, 15.75], [0.54, 2.604, 14.414], [4.971, 10.109, 14.846], [7.733, 7.041, 16.85], [8.612, 8.167, 18.528], [5.235, 5.025, 12.016], [2.751, 1.419, 9.288]]}, "structure_after_r2SCAN": {"cell_angstrom": [10.5, 10.5, 30.0], "elements": "O O O Si O O Si O O Si Si Si O O Si Si O Si O Si O Si Si Si O O Si O Si O O O Si Si O O Si O O Si O O Si O O O O O O O O O O Si O Si Si O O Si O O O O O O O O Si O O O O Hf Hf O O O O O O O O Hf Hf O O Hf O O O Hf O O O O Hf Hf O O O O Hf O Hf O O O Hf O Hf Hf O O O O O Hf Hf Hf O O O Hf Hf O O Hf O Hf O O O Hf O Hf O O O O Hf O Hf O O O Tb Tm O O Tm Tb O Tm O O Tb Tm O O Tb O O O", "tags": "01101111001111000100001000001101110101111011110100001100111001111000101021211221222121121211111111222211122221221211122112212211122222112112221111111111111111111111", "positions_angstrom": [[9.99, 1.163, 5.693], [6.664, 0.991, 11.288], [8.035, 7.432, 14.5], [6.334, 0.602, 7.482], [10.32, 8.261, 9.654], [8.313, 2.478, 12.702], [5.652, 6.522, 11.393], [0.594, 0.2, 10.11], [8.33, 4.993, 8.185], [7.31, 4.896, 9.449], [10.416, 1.745, 9.587], [3.61, 7.728, 9.536], [8.025, 5.056, 13.251], [8.584, 9.761, 10.785], [10.016, 8.405, 8.073], [2.273, 7.023, 7.303], [2.165, 5.665, 6.404], [8.642, 3.984, 12.128], [5.89, 4.426, 8.769], [10.462, 2.546, 6.482], [2.137, 4.033, 8.474], [7.879, 7.685, 6.259], [3.625, 4.478, 12.086], [8.198, 4.75, 6.568], [9.816, 9.944, 7.572], [5.176, 10.099, 6.93], [4.969, 8.501, 7.152], [7.59, 0.715, 6.464], [7.134, 1.389, 12.816], [6.786, 6.253, 10.222], [8.616, 7.689, 7.697], [5.864, 1.897, 13.656], [8.169, 3.963, 16.955], [10.146, 9.361, 10.809], [2.608, 6.528, 8.828], [8.866, 1.61, 9.916], [9.007, 10.452, 6.247], [3.291, 3.505, 13.392], [2.45, 5.536, 12.136], [7.721, 0.483, 10.194], [9.833, 0.524, 15.571], [3.49, 7.952, 6.708], [8.753, 5.966, 14.349], [8.525, 5.257, 15.89], [0.083, 9.1, 12.291], [3.466, 3.459, 10.762], [8.546, 9.016, 5.496], [7.419, 2.795, 16.215], [6.987, 0.029, 8.847], [0.841, 7.789, 7.352], [8.214, 6.169, 5.725], [1.482, 3.083, 6.121], [2.918, 0.349, 11.637], [0.571, 1.607, 15.226], [6.249, 7.796, 6.414], [5.566, 3.624, 7.37], [2.369, 2.986, 9.702], [1.933, 5.363, 15.572], [0.896, 2.726, 10.39], [2.477, 4.132, 6.889], [10.492, 2.224, 8.064], [7.608, 10.49, 13.559], [4.23, 7.148, 10.856], [2.712, 9.13, 9.62], [7.891, 4.012, 10.662], [5.664, 2.043, 7.682], [4.088, 3.887, 6.742], [4.992, 8.235, 8.741], [2.416, 0.123, 10.175], [6.736, 4.058, 6.321], [10.144, 4.41, 12.016], [9.41, 3.754, 6.138], [3.106, 0.615, 22.28], [8.392, 0.907, 20.151], [1.693, 5.872, 22.765], [1.491, 5.756, 20.727], [2.22, 9.372, 20.624], [8.314, 2.373, 24.245], [8.316, 9.369, 24.246], [2.611, 8.28, 15.713], [0.578, 0.622, 22.48], [5.829, 4.123, 22.48], [0.256, 9.373, 24.292], [4.1, 7.417, 16.976], [9.61, 0.621, 23.872], [2.013, 2.325, 20.568], [2.225, 0.758, 18.438], [1.694, 9.372, 22.766], [4.455, 9.368, 17.569], [8.315, 5.873, 24.247], [7.356, 0.445, 18.33], [8.48, 4.125, 19.994], [6.971, 5.741, 20.577], [4.97, 10.529, 19.949], [9.481, 5.755, 19.851], [6.166, 7.61, 12.425], [1.927, 7.488, 19.908], [5.469, 5.429, 19.144], [8.357, 7.616, 22.288], [3.064, 9.37, 24.238], [8.358, 0.617, 22.289], [0.256, 2.373, 24.293], [8.991, 9.963, 17.215], [7.416, 9.398, 20.582], [1.124, 7.095, 16.077], [5.83, 0.624, 22.48], [3.104, 4.119, 22.282], [0.576, 4.122, 22.477], [4.357, 7.622, 23.867], [0.039, 8.206, 19.875], [6.946, 9.373, 22.773], [1.692, 2.373, 22.765], [9.894, 0.498, 18.693], [5.504, 2.372, 24.294], [3.766, 6.23, 19.829], [4.197, 1.901, 16.224], [7.212, 2.421, 20.558], [4.357, 0.621, 23.866], [9.61, 4.121, 23.871], [0.677, 2.212, 18.684], [4.6, 3.694, 19.538], [0.579, 7.621, 22.479], [5.831, 7.623, 22.482], [2.839, 4.285, 20.171], [4.357, 4.122, 23.866], [5.504, 5.872, 24.294], [7.273, 4.828, 18.074], [6.12, 9.438, 18.85], [5.808, 7.399, 18.364], [6.944, 2.373, 22.772], [3.062, 2.37, 24.236], [3.064, 5.873, 24.237], [0.257, 5.871, 24.292], [9.61, 7.621, 23.871], [1.814, 0.666, 14.681], [8.79, 7.553, 20.184], [3.106, 7.618, 22.281], [4.446, 5.412, 17.286], [10.016, 8.41, 16.256], [8.355, 4.12, 22.289], [6.945, 5.873, 22.774], [5.504, 9.374, 24.293], [3.134, 0.541, 20.182], [9.767, 2.506, 20.257], [1.122, 2.171, 16.657], [9.35, 3.487, 17.979], [3.621, 1.312, 13.418], [3.046, 10.578, 16.415], [1.86, 3.889, 18.476], [7.326, 9.554, 16.077], [6.062, 8.747, 14.124], [3.072, 3.802, 16.615], [5.491, 7.359, 15.616], [1.116, 4.652, 13.49], [-0.168, 6.351, 14.324], [2.0, 7.18, 17.925], [9.423, 9.266, 14.114], [6.146, 1.183, 15.718], [0.288, 2.821, 14.272], [4.634, 10.246, 14.733], [7.389, 7.12, 16.715], [8.228, 8.345, 18.358], [5.144, 5.08, 12.017], [2.724, 1.415, 9.209]]}, "notes_on_the_results": {"known_limit": "Where our DFT code holds a lanthanide's 4f shell in the core, it uses pslibrary's PAW files with an added f projector. That projector was set by agreement with VASP, so a repeat in VASP isn't wholly independent. "}, "run_times": ["melt and quench of 2 cells with the learned potential PET-MAD, 64 runs (164 atoms): 1,967 to 5,433 s each on 4 vCPUs (AMD EPYC, Intel Xeon).", "r²SCAN relaxation in our DFT code, 128 runs (164 atoms): 155 to 978 s each on 16 vCPUs (AMD EPYC, Intel Xeon).", "HSE06 single point in our DFT code, 4 runs (164 atoms): 608 to 1,750 s each on 16 vCPUs (AMD EPYC, Intel Xeon)."]}